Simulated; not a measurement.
{"formula": "ZrAuIn", "space_group": "F-43m", "property": "Pockels effect", "method": {"name": "r²SCAN perturbation theory for χ⁽²⁾, the Raman tensors, the Born charges and the vibrations at Γ, in a clamped cell at 0 K and at low optical frequency", "program": "The DFT code, with our own scripts for combining those by Veithen, Gonze and Ghosez's formula", "known_error": "In our tests on three crystals whose gaps in r²SCAN are under 1.5 eV, CdSe's r was 0.9 times the measured one, GaAs's 1.4 times, and CuCl's had the wrong sign."}, "notes": ["r is in Voigt's notation, with x, y and z along a, b and c. Symmetry gives the entries that aren't listed, and all change sign in the inverted crystal.", "Each largest value is over all polarisations of the light and directions of the field. The field's sense, which isn't given, is the one that makes r positive, and its parts' signs follow that.", "A field E changes the refractive index n by −n³rE/2.", "A direction in square brackets is a lattice vector's.", "The values leave out spin–orbit coupling.", "The remaining notes are on the crystal's structure and ground state.", "In an intermetallic compound, boride, carbide or silicide of a transition metal, the gap in r²SCAN can be too wide as well as too narrow.", "With spin–orbit coupling a gap in r²SCAN is usually too narrow, so it needn't be nearer the real one than the gap without."], "structure": {"cell": {"a": 6.467}, "sites": [["Zr", "4a", 0, 0, 0], ["Au", "4c", 0.25, 0.25, 0.25], ["In", "4b", 0.5, 0.5, 0.5]], "relaxed_in": "r²SCAN", "starting_structure": "a calculated one from the Materials Project"}, "values": {"largest_r_pm_per_V": 4.27, "largest_n3r_pm_per_V": 402, "largest_n3r_over_the_permittivity_along_the_field_pm_per_V": 17.0, "of_the_largest_r": {"light_polarised": "along [111]", "field": "along [111]", "electrons_part_pm_per_V": 4.6, "ions_part_pm_per_V": -0.33, "clamped_permittivity_along_the_field": 23.6, "vibrations_that_give_most": [{"frequency_cm-1": 175, "part_pm_per_V": -0.45, "kinetic_energy": "75% on Zr and 24% on Au"}, {"frequency_cm-1": 154, "part_pm_per_V": 0.12, "kinetic_energy": "70% on In and 27% on Au"}]}, "r_pm_per_V": {"r41": 3.7}, "electrons_parts_pm_per_V": {"r41": 3.98}, "ions_parts_pm_per_V": {"r41": -0.28}, "refractive_index": 4.55}, "ground_state": {"method": "r²SCAN", "program": "dft", "energy_above_hull_meV_per_atom": 0, "magnetic_order": "none"}, "notes_on_the_results": {"notes": ["The electrons' response keeps r²SCAN's own gap, which is about 0.7 eV on its k-mesh, though a mesh can miss the band edges. The cell is clamped, as above its acoustic resonances, so the part that a piezoelectric strain adds is left out.", "The product n³r is largest for about the same light and field as r.", "The ratio of n³r to the clamped permittivity along the field is largest for about the same light and field as r."]}, "run_times": {"this_property": ["r²SCAN DFPT Raman tensors and χ⁽²⁾ with their ground state (3 atoms, 5×5×5 k-mesh, 10×10×10 k-mesh for the density and further k-points of its own for the field's response): 41 s on 16 vCPUs (AMD EPYC).", "r²SCAN DFPT Γ-point phonons, permittivity and Born charges with their ground state (3 atoms, 8×8×8 k-mesh, further k-points of its own for the field's response): 15 s on 4 vCPUs (Intel Xeon 6975P-C).", "Together these used 12 vCPU-minutes."]}}